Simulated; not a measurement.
{"formula": "MnPt6Al", "space_group": "P4/mmm", "property": "magnetic ground state among collinear orders", "method": {"name": "r²SCAN", "program": "dft", "known_error": "On metals of V to Ni other than oxides and halides in our tests, it told rightly whether a magnet has a net moment or is an antiferromagnet in 82 of 96, made strong magnets' net moments 14% too large on average, and gave moments to 13 of 22 that have no magnetic order. Its competing phases and elements may have used any of our builds. Put on one zero, their energies agreed within 0.13 meV per atom in nine of ten, but about one magnetic run in fifty ended in another state."}, "notes": ["The moments are spins alone, and a site's is that within a sphere whose radius is about 0.4 of its atom's shortest bond.", "A label such as Pt1 counts that element's sites, in the structure's order.", "The values with spin–orbit coupling rest on a further run, with no atom moved and the spins started along c. All the others leave it out.", "The polarisation is averaged over about 0.1 eV.", "Moments that are too large can reverse the polarisation's sign, as they do in iron.", "In our tests r²SCAN made most magnetic metals' net moments too large, a few by over half. A weak moment can be several times too large, and even a large one may not be real."], "caution": "Some of these results are doubtful; see the notes after them.", "structure": {"cell": {"a": 3.907, "c": 7.778}, "sites": [["Mn", "1a", 0, 0, 0], ["Pt", "1c", 0.5, 0.5, 0], ["Pt", "1d", 0.5, 0.5, 0.5], ["Pt", "4i", 0, 0.5, 0.253], ["Al", "1b", 0, 0, 0.5]], "relaxed_in": "r²SCAN", "starting_structure": "a calculated one from the Alexandria database"}, "values": {"magnetic_order": "ferromagnetic", "kind_of_order_is_decided_in_this_method": true, "net_moment_μB_per_formula_unit": 4.67, "magnetisation_T": 0.46, "site_moments_μB": {"Mn": 4.08, "Pt1": 0.15, "Pt2": 0.08, "Pt3": 0.11}, "spin_polarisation_at_fermi_level_percent": 18, "with_spin_orbit": {"sizes_of_spin_moments_μB": {"Mn": 4.07, "Pt": 0.09}, "net_spin_moment_μB_per_formula_unit": 4.48}, "without_it_on_the_same_k_points": {"sizes_of_spin_moments_μB": {"Mn": 4.09, "Pt": 0.11}, "net_spin_moment_μB_per_formula_unit": 4.67}, "list_of_orders": [{"order": "parallel spins", "energy_meV_per_magnetic_atom": 0}, {"order": "spins opposed in none of the Mn–Mn pairs at 3.90 Å and half at 7.79 Å", "energy_meV_per_magnetic_atom": 23}, {"order": "spins opposed in none of the Mn–Mn pairs at 3.90 Å and all at 7.79 Å", "energy_meV_per_magnetic_atom": 50}, {"order": "spins opposed in half of the Mn–Mn pairs at 3.90 Å and all at 7.79 Å", "energy_meV_per_magnetic_atom": 60}, {"order": "spins opposed in all of the Mn–Mn pairs at 3.90 Å and none at 7.79 Å", "energy_meV_per_magnetic_atom": 94}]}, "ground_state": {"method": "r²SCAN", "program": "dft", "energy_above_hull_meV_per_atom": 14}, "notes_on_the_results": {"notes": ["By their coarse meshes of k-points, the list's energies can be several meV off.", "This is the lowest state found from seven collinear starts. The list's distances and energies, per Mn, are from rougher runs with fewer k-points, on the structure relaxed from parallel spins. With the two compared states relaxed and with the full k-points, the best other state of short period (spins opposed in none of the pairs at 3.90 Å and all at 7.79 Å) lies 54 meV per Mn higher. An order that turns over less often, as with two layers up and two down, or unevenly, as with one spin in four, lies closer to parallel spins, at +25 meV per Mn with the full k-points, but isn't counted as the best other state. The list leaves out further states, from +61 up."]}}